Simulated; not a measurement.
{"step": "CH3CHC* → CH2CHC* + H*", "face": "C49-TiSi₂(021)", "about": "Part of a network of reactions for the thermal atomic layer deposition of TiSi2 on itself. The slab was cut from the crystal at rev-vdW-DF2's lattice (a = 3.537, b = 13.585, c = 3.572 Å), and is 8.6 Å thick, with its lowest 56% of atoms held and Si outermost. In rev-vdW-DF2 it had the lowest surface energy, by only 0.1%, of 34 endings of 9 low-index faces that aren't polar, each in its smallest cell, at chemical potentials midway between those of the film's equilibria with its two neighbouring solids. In rev-vdW-DF2's tests of this slab with Cl, CO and an adatom, a finer k-mesh than the energies' moved an energy of adsorption by up to 0.010 eV (0.7%), a wider cell (where the site was the same) by 0.01 eV (0.8%), and more held layers by 0.04 eV (3.3%), where the percentages are of those energies' mean size. By rev-vdW-DF2's static energies this ending would take up more Si even at the film's Si-poor limit, so a lone fragment here binds to a face that would probably be partly covered. The solid TiSi2 of a cycle's reactions is the usual form, against which this one's static energy is -0.015 eV an atom in rev-vdW-DF2. The film is taken to be this form of the crystal, though it may grow in another, or be amorphous.", "method": "Plane-wave PAW DFT in our DFT code. rev-vdW-DF2 made the structures and vibrations, from starts that learned potentials proposed, and r²SCAN+rVV10, optB88-vdW and RPBE are single points on those structures. optB88-vdW is close kin to rev-vdW-DF2, so their agreement shows little, and RPBE has no dispersion, so it binds large fragments too weakly. A star marks what is adsorbed. Each fragment is alone in its cell on a clean face, where a film that grows is crowded and rough. Energies are electronic, with no zero-point energy unless they say so. The slab is Ti30Si60, with its lowest 50 atoms held, in a cell of 1.36 nm² by 25 Å, with a dipole correction. Its k-mesh is 2×2 shifted for structures and 3×3 for energies, which are extrapolated from a Gaussian smearing of 0.2 eV. Each energy had a search for lower electronic states. rev-vdW-DF2's also tested for a magnet, and the other methods have spin only where it found one. Wavenumbers are with the slab held still, so by the reduced mass the stretch of a bond to one of its atoms is too low, by up to about half where that atom is much the lighter. Reactants and products are each at their lowest found, and apart, from runs that aren't among those timed here. Atoms count as bonded within 1.22 times the sum of their covalent radii plus 0.1 Å, and hollows of different stacking aren't told apart.", "search": "The learned potential PET-MAD began 18 scans and 40 guesses with the bonds half made, and refined the lowest, which it also tried at 24 other places. Another learned potential climbed from 32 copies of the lowest tops. DFT tried 3 of the lowest paths, and a lower one may exist. Moves between sites and conformers are taken to be faster than the step. One calculator jumped between all these structures, which is the likely cause of any warning on its trajectory's energy.", "known_errors": ["Against 15 barriers of small molecules on Ru, Rh, Ir and NiAl, derived from measurements (three are those of functionals that match molecular beams, one of them RPBE), the mean absolute error was 0.41 eV (46% of the mean size) in rev-vdW-DF2, 0.50 (55%) in r²SCAN+rVV10, 0.35 (39%) in optB88-vdW and 0.16 (18%) in RPBE. On average rev-vdW-DF2 put the 7 from the gas 0.56 eV (77%) too low, the 5 splittings on the surface 0.29 eV (31%) too low and the 3 recombinations 0.28 eV (22%) too high. In rev-vdW-DF2, 29 differences between them of over 0.2 eV (0.87 on average) were 58% off, and 86% had the right sign. So rev-vdW-DF2 missed our pass mark (0.2 eV and 25%, with differences under 50% off and 85% right in sign). RPBE met it. Trends between faces are barely tested. No measured case had a halogen, a precursor or a large ligand, or was on Mo or a silicide.", "A random 162 steps were searched again on PET-MAD alone, about three times as hard and from another seed. In rev-vdW-DF2 its top was over 0.1 eV lower (about 14% of a typical barrier) in 24, and that much higher in 11. Only 10 of the lower ones were converged saddles that lead to the products, and those were at most 0.5 eV lower.", "As a test of the program alone, VASP made r²SCAN+rVV10 single points on the same structures for 1099 steps of smaller fragments without spin. Its barriers differed from our DFT code's by a mean 0.004 eV (0.6% of their mean size), and by at most 0.03."], "outcome": "The top is a saddle that was converged on DFT's forces, with a negative curvature along its mode. DFT relaxations from its two sides gave the structures before and after it. Those could stop at 0.05 eV/Å, so either may be a shelf and no true minimum.", "top_above_the_reactants_eV": {"rev-vdW-DF2": 0.93, "r²SCAN+rVV10": 0.93, "optB88-vdW": 0.94, "RPBE": 1.03, "range": "0.10 eV, 10% of their mean size (0.01 eV without RPBE)"}, "reaction_energy_eV": {"rev-vdW-DF2": -0.18, "r²SCAN+rVV10": -0.2, "optB88-vdW": -0.15, "RPBE": 0.11, "range": "0.31 eV, 194% of their mean size (0.05 eV without RPBE)", "signs": "differ, but only by RPBE's"}, "rates": {"about": "By transition-state theory, at kT/h over the highest in free energy of the top and the two sides, with no tunnelling, diffusion or count of equivalent paths. Where two fragments meet, a constant is per site, and is to be multiplied by both coverages. The adsorbate's atoms vibrate harmonically on a rigid slab, with imaginary modes and those under 50 cm⁻¹ raised to that, which understates the entropy of what is loosely bound.", "°C": [200, 300, 400], "forward": {"rev-vdW-DF2_zero_point_change_to_the_top_eV": -0.16, "rev-vdW-DF2_prefactor_over_the_top_at_300_°C_per_s": "3.8e+12", "log10_rate_constant_per_s": {"rev-vdW-DF2": [4.3, 5.8, 6.8], "r²SCAN+rVV10": [4.3, 5.8, 6.9], "optB88-vdW": [4.1, 5.7, 6.7], "RPBE": [3.3, 4.9, 6.1], "range": [1.0, 0.9, 0.8], "range_without_RPBE": [0.2, 0.1, 0.2]}}, "backward": {"rev-vdW-DF2_zero_point_change_to_the_top_eV": -0.05, "rev-vdW-DF2_prefactor_over_the_top_at_300_°C_per_s": "1.5e+13", "log10_rate_constant_per_s": {"rev-vdW-DF2": [1.8, 3.8, 5.2], "r²SCAN+rVV10": [1.6, 3.6, 5.1], "optB88-vdW": [2.0, 4.0, 5.4], "RPBE": [3.9, 5.5, 6.7], "range": [2.3, 1.9, 1.6], "range_without_RPBE": [0.4, 0.4, 0.3]}}}, "in_rev-vdW-DF2": {"apart": {"CH3CHC*": "C to 2 Si and 2 Ti; C to 1 Si", "CH2CHC*": "C to 1 Si and 2 Ti; C to 1 Ti; C to 1 Si", "H*": "H to 1 Si"}, "along_the_path": {"before": {"eV_against_the_top_on_the_structures_mesh": -0.68, "parting_C4–H5_Å": 1.1, "bonded": "C to 2 Si and 1 Ti"}, "top": {"eV_against_the_top_on_the_structures_mesh": 0.0, "parting_C4–H5_Å": 1.62, "bonded": "C to 2 Si and 1 Ti; H to 1 Si"}, "after": {"eV_against_the_top_on_the_structures_mesh": -0.63, "parting_C4–H5_Å": 5.63, "bonded": "C to 2 Si and 2 Ti; H to 1 Si"}}, "at_the_top": {"bonds_to_the_slab_Å": {"C1–Si(s)": [1.89, 1.92], "C1–Ti(s)": [2.32], "H5–Si(s)": [1.65]}, "own_bonds_Å": {"C1–C2": 1.44, "C2–H3": 1.1, "C2–C4": 1.39, "C4–H6": 1.1, "C4–H7": 1.09}, "bader_charge_e": -1.89, "bader_charges_e": {"C1": -1.59, "C2": -0.01, "H3": 0.02, "C4": -0.08, "H5": -0.3, "H6": 0.04, "H7": 0.04}, "work_function_eV": {"clean": 4.95, "with_it": 4.64}, "d_band_centre_of_the_bonded_atoms_when_clean_eV": 1.01, "largest_move_of_a_slab_atom_Å": 0.09, "wavenumbers_cm-1": "884i 131 183 253 303 354 430 615 672 738 879 949 1003 1115 1176 1292 1379 1492 2997 3005 3109", "structure_Å": "C1 0.00 0.00 0.52; C2 0.67 -0.40 1.74; H3 0.28 -1.29 2.24; C4 1.86 0.12 2.22; H5 2.99 -0.44 1.20; H6 2.16 1.14 1.96; H7 2.27 -0.28 3.15; Ti(s) 0.82 -1.10 -1.34; Si(s) 0.69 1.52 -0.37; Si(s) -1.50 -1.10 0.07; Si(s) 3.37 -0.87 -0.35"}}, "run_times": ["a search for a fragment's poses with the learned potential PET-MAD (97 atoms): 504 s on 16 vCPUs (AMD EPYC).", "a search for a step's saddles with the learned potential PET-MAD (97 atoms): 1,358 s on 16 vCPUs (AMD EPYC).", "rev-vdW-DF2 search for a saddle and its ends in our DFT code, with the learned potential PET-MAD choosing the steps (97 atoms): 1,095 s on 16 vCPUs (AMD EPYC).", "rev-vdW-DF2 relaxation of a slab in our DFT code (90 atoms): 52 s on 16 vCPUs (Intel Xeon).", "rev-vdW-DF2 single point on a slab in our DFT code, with a search for lower electronic states, 3 runs (90 to 97 atoms): 31 to 599 s each on 16 vCPUs (AMD EPYC, Intel Xeon).", "r²SCAN+rVV10 single point on a slab in our DFT code, with a search for lower electronic states, 2 runs (90 to 97 atoms): 119 to 189 s each on 16 vCPUs (AMD EPYC).", "optB88-vdW single point on a slab in our DFT code, with a search for lower electronic states, 2 runs (90 to 97 atoms): 33 to 48 s each on 16 vCPUs (AMD EPYC).", "RPBE single point on a slab in our DFT code, with a search for lower electronic states, 2 runs (90 to 97 atoms): 25 to 44 s each on 16 vCPUs (AMD EPYC).", "searches for saddles and their ends with a learned potential, and not DFT (97 atoms): 22 s on one shared H100.", "rev-vdW-DF2 force constants of an adsorbate by finite differences in our DFT code, 2 runs (97 atoms): 214 to 509 s each on 16 vCPUs (AMD EPYC, Intel Xeon)."]}